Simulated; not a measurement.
{"material": "amorphous Al₀.₇Y₀.₃O₁.₅ on Si", "family": "amorphous insulators on silicon, germanium and other cubic channels", "design": {"channel": "Si", "host": "Al", "guest": "Y", "share": 0.3, "nitrogen": 0}, "what": "one periodic stack of amorphous Al₀.₇Y₀.₃O₁.₅ and Si(001), with two interfaces", "formula": "Al35Y15O91Si88", "method": "A stack is periodic, with two abrupt interfaces on Si(001), and has no native oxide, interlayer, hydrogen or fixed charge. The insulator has just enough extra anions to take the electrons of the faces' cut bonds. The insulator was melted and quenched between the faces by the learned potential PET-MAD, with every mass set to 25 u, under restraints that keep the channel whole, its back bonds free of anions, the anions apart and the film unpolarised. Then r²SCAN relaxed it for up to about eight steps at one k-point, with the channel's inner planes held, and lined up the two sides by the potentials at their atoms. The insulator's edges are medians over 6 cells of the glass alone, which PET-MAD quenched and r²SCAN relaxed. They are from PBE0 with 1/ε∞ of exact exchange, in one snapshot of PET-MAD's zero-point and 300 K vibrations. The channel's edges are HSE06's at r²SCAN's lattice, with the valence edge raised as spin–orbit coupling raises r²SCAN's. The code is our DFT code, but for the channel's lattice and spin–orbit shift and the glass's ε∞, which are VASP's.", "check_against_measurements": {"summary": "This method failed its check, against internal photoemission from one group on 12 channels and photoemission from seven groups on silicon. Between channels, a change in the insulator's conduction edge over the channel's valence edge was 0.68 eV off (root mean square), where 0.5 was allowed and predicting no change gives 0.70. A change of insulator was 0.69 eV off for electrons, against 0.64, and 0.87 for holes, against 0.92. Without silica, both were about twice as far off as predicting no change. Against internal photoemission, the conduction edges of insulators other than silica lay 0.5 eV too low on silicon, on average, and 0.5 eV too high on germanium. Barriers for holes were 0.7 eV too high on average, and Al₂O₃'s and HfO₂'s on silicon 0.9 to 2.3 eV too high. Nine of the alloy channels weren't compared, SiGe among them. The channel's gap, which the barrier for electrons subtracts, is unchecked, as are the density, the permittivity and the bonds.", "properties": {}}, "caveats": ["The potential feels no long-range field, and it sets where the ions near the interface end up, and so the interface's dipole. Melting eight pairs again in r²SCAN moved their mean barriers by up to 0.7 eV, and the standard errors leave that out.", "A stack has a gap if r²SCAN gives it over 0.3 eV at its one k-point. The others are averaged in, and the mean is unsound if they are the majority.", "By our own rule, a cell is partly crystallised if its cations' strongest Bragg peak is over half a perfect crystal's. Glassy ones have 0.15 to 0.4 of it, and some lie between.", "The hybrid's gaps of these glasses can miss those of real films by about 2 eV either way. Silica's is 9.9 eV against a measured 8.9 (Afanas'ev and Stesmans, 2000)."], "why_null": "On silicon, melts by this potential put the conduction edges of Al₂O₃, AlN and ZrO₂ 0.9 to 1.7 eV below those from internal photoemission, so such melts' barriers are left null where the cations are mostly Al or mostly Zr.", "against_photoemission": "This very pair wasn't compared. In the check's Al₂O₃ on Si, the insulator's conduction edge over the channel's valence edge is 1.37 eV below the median of 4 series of measurements (whose values span 0.6 eV), and the barrier for holes is 1.87 eV above the median of 6 series of measurements (whose values span 1.0 eV). This design may miss by another amount.", "this_stack": {"electron_barrier_ev": null, "hole_barrier_ev": null, "r2scan_gap_at_one_k_point_ev": 1.208}, "mean_of_all_stacks": {"electron_barrier_ev": null, "hole_barrier_ev": null, "percent_with_a_gap": 100.0}, "partly_crystallised": false, "strongest_bragg_peak_of_the_cations": 0.203, "mean_atom_of_the_channel_faces": {"bonds_to_insulator_anions": 2.0, "bonds_to_insulator_cations": 0.0, "bonds_along_the_face": 0.0, "share_with_under_four_bonds": 0.0}, "largest_force_left_ev_angstrom": 0.087, "quench_ps": 13.8, "structure_from_learned_potential": {"lattice_angstrom": [[10.88, 0.0, 0.0], [0.0, 10.88, 0.0], [0.0, 0.0, 31.466]], "sites_fractional": [["Si", 0.9747, 0.9672, 0.4364], ["Si", 0.2725, 0.2643, 0.4329], ["Si", 0.0146, 0.5198, 0.4207], ["Si", 0.2208, 0.7219, 0.4297], ["Si", 0.5082, 0.0264, 0.4382], ["Si", 0.7188, 0.2355, 0.4406], ["Si", 0.4584, 0.4892, 0.4344], ["Si", 0.7631, 0.7488, 0.4339], ["Si", 0.1295, 0.3684, 0.3876], ["Si", 0.3804, 0.1275, 0.3887], ["Si", 0.1223, 0.8778, 0.3901], ["Si", 0.365, 0.6221, 0.3862], ["Si", 0.619, 0.3806, 0.395], ["Si", 0.8681, 0.1252, 0.3969], ["Si", 0.6176, 0.8738, 0.396], ["Si", 0.8705, 0.6302, 0.3831], ["Si", 0.995, 0.2436, 0.3485], ["Si", 0.2511, 0.0019, 0.347], ["Si", 0.0015, 0.7548, 0.344], ["Si", 0.2468, 0.4952, 0.3434], ["Si", 0.5032, 0.2552, 0.3466], ["Si", 0.747, 0.9976, 0.3497], ["Si", 0.4995, 0.7518, 0.3479], ["Si", 0.7439, 0.4958, 0.3464], ["Si", 0.125, 0.125, 0.3025], ["Si", 0.375, 0.375, 0.3025], ["Si", 0.125, 0.625, 0.3025], ["Si", 0.375, 0.875, 0.3025], ["Si", 0.625, 0.125, 0.3025], ["Si", 0.875, 0.375, 0.3025], ["Si", 0.625, 0.625, 0.3025], ["Si", 0.875, 0.875, 0.3025], ["Si", 0.0, 0.0, 0.2593], ["Si", 0.25, 0.25, 0.2593], ["Si", 0.0, 0.5, 0.2593], ["Si", 0.25, 0.75, 0.2593], ["Si", 0.5, 0.0, 0.2593], ["Si", 0.75, 0.25, 0.2593], ["Si", 0.5, 0.5, 0.2593], ["Si", 0.75, 0.75, 0.2593], ["Si", 0.125, 0.375, 0.2161], ["Si", 0.375, 0.125, 0.2161], ["Si", 0.125, 0.875, 0.2161], ["Si", 0.375, 0.625, 0.2161], ["Si", 0.625, 0.375, 0.2161], ["Si", 0.875, 0.125, 0.2161], ["Si", 0.625, 0.875, 0.2161], ["Si", 0.875, 0.625, 0.2161], ["Si", 0.0, 0.25, 0.1729], ["Si", 0.25, 0.0, 0.1729], ["Si", 0.0, 0.75, 0.1729], ["Si", 0.25, 0.5, 0.1729], ["Si", 0.5, 0.25, 0.1729], ["Si", 0.75, 0.0, 0.1729], ["Si", 0.5, 0.75, 0.1729], ["Si", 0.75, 0.5, 0.1729], ["Si", 0.125, 0.125, 0.1297], ["Si", 0.375, 0.375, 0.1297], ["Si", 0.125, 0.625, 0.1297], ["Si", 0.375, 0.875, 0.1297], ["Si", 0.625, 0.125, 0.1297], ["Si", 0.875, 0.375, 0.1297], ["Si", 0.625, 0.625, 0.1297], ["Si", 0.875, 0.875, 0.1297], ["Si", 0.0102, 0.9955, 0.0864], ["Si", 0.2485, 0.2505, 0.0857], ["Si", 0.0065, 0.4967, 0.0871], ["Si", 0.2512, 0.7501, 0.0836], ["Si", 0.5035, 0.002, 0.0863], ["Si", 0.7468, 0.2501, 0.0866], ["Si", 0.5011, 0.5021, 0.0849], ["Si", 0.7464, 0.7518, 0.0865], ["Si", 0.1315, 0.3791, 0.0402], ["Si", 0.3795, 0.1288, 0.0438], ["Si", 0.1356, 0.8807, 0.0373], ["Si", 0.3813, 0.6284, 0.0391], ["Si", 0.6294, 0.3795, 0.0413], ["Si", 0.883, 0.1261, 0.0481], ["Si", 0.6303, 0.8838, 0.041], ["Si", 0.8777, 0.6228, 0.0479], ["Si", 0.9851, 0.262, 0.0027], ["Si", 0.2957, 0.9865, 0.9946], ["Si", 0.9799, 0.762, 0.0048], ["Si", 0.274, 0.4863, 0.9946], ["Si", 0.4786, 0.2778, 0.0008], ["Si", 0.7899, 0.9862, 0.0019], ["Si", 0.4968, 0.7713, 0.9973], ["Si", 0.7875, 0.4775, 0.0017], ["Al", 0.6738, 0.5106, 0.6579], ["O", 0.998, 0.8946, 0.5749], ["O", 0.537, 0.6595, 0.7749], ["O", 0.109, 0.7111, 0.6114], ["O", 0.3946, 0.7726, 0.6386], ["O", 0.5478, 0.8218, 0.8517], ["O", 0.5594, 0.9089, 0.7797], ["O", 0.1958, 0.2551, 0.8331], ["Al", 0.4231, 0.8232, 0.5852], ["O", 0.7684, 0.7354, 0.8087], ["Al", 0.6304, 0.5423, 0.7536], ["Y", 0.2692, 0.4171, 0.8811], ["O", 0.3962, 0.0471, 0.6545], ["Y", 0.7076, 0.806, 0.7424], ["O", 0.7378, 0.0929, 0.562], ["Al", 0.8592, 0.0737, 0.6563], ["O", 0.9132, 0.4955, 0.8218], ["O", 0.3708, 0.241, 0.8849], ["O", 0.2737, 0.5789, 0.5436], ["O", 0.8863, 0.8879, 0.7455], ["O", 0.0236, 0.3141, 0.7499], ["O", 0.5315, 0.0423, 0.9], ["Y", 0.6174, 0.2287, 0.7942], ["Y", 0.9492, 0.0904, 0.5563], ["O", 0.3761, 0.3785, 0.9821], ["Al", 0.4164, 0.1992, 0.6329], ["O", 0.6271, 0.313, 0.8628], ["Y", 0.6363, 0.6018, 0.557], ["O", 0.2542, 0.2097, 0.6323], ["O", 0.0122, 0.627, 0.532], ["Al", 0.4734, 0.7838, 0.8023], ["O", 0.7842, 0.7368, 0.5684], ["Al", 0.6304, 0.0605, 0.6017], ["O", 0.3902, 0.8715, 0.9846], ["O", 0.8243, 0.5716, 0.6486], ["O", 0.2738, 0.763, 0.4775], ["O", 0.1109, 0.8803, 0.7455], ["O", 0.8696, 0.8582, 0.4459], ["O", 0.9488, 0.0988, 0.7044], ["O", 0.7547, 0.2939, 0.4864], ["Al", 0.6418, 0.2315, 0.6877], ["O", 0.7441, 0.2368, 0.734], ["O", 0.9991, 0.9376, 0.9194], ["O", 0.2931, 0.0639, 0.9505], ["O", 0.9421, 0.9137, 0.8351], ["O", 0.5245, 0.1833, 0.593], ["O", 0.3172, 0.7688, 0.7954], ["O", 0.8729, 0.8629, 0.9925], ["Al", 0.948, 0.0805, 0.9309], ["O", 0.6124, 0.1299, 0.4532], ["Al", 0.8628, 0.6135, 0.7893], ["Al", 0.3881, 0.2632, 0.7281], ["O", 0.5683, 0.7182, 0.9563], ["O", 0.5079, 0.4321, 0.5486], ["O", 0.6346, 0.4372, 0.7944], ["Al", 0.8624, 0.0585, 0.8379], ["O", 0.4792, 0.2821, 0.6768], ["O", 0.448, 0.084, 0.8198], ["Al", 0.5504, 0.9884, 0.8475], ["O", 0.1356, 0.958, 0.6571], ["Y", 0.6824, 0.1761, 0.9079], ["Al", 0.6859, 0.7356, 0.8546], ["Al", 0.0482, 0.5829, 0.8397], ["O", 0.0651, 0.4684, 0.8879], ["O", 0.0081, 0.6893, 0.7946], ["Y", 0.8994, 0.7409, 0.6218], ["Al", 0.1498, 0.3226, 0.7137], ["Al", 0.6888, 0.6519, 0.9288], ["O", 0.1601, 0.0856, 0.551], ["O", 0.2914, 0.6641, 0.7205], ["O", 0.5726, 0.5801, 0.6221], ["O", 0.5225, 0.1443, 0.7342], ["O", 0.0275, 0.9714, 0.4857], ["Al", 0.4707, 0.903, 0.6586], ["Al", 0.0028, 0.9387, 0.7041], ["Y", 0.9035, 0.383, 0.63], ["Al", 0.2622, 0.8084, 0.7435], ["O", 0.7493, 0.69, 0.4812], ["O", 0.2758, 0.8769, 0.57], ["Al", 0.4909, 0.9868, 0.7369], ["O", 0.0124, 0.2616, 0.5264], ["O", 0.4747, 0.7291, 0.5446], ["Al", 0.413, 0.1313, 0.9228], ["Al", 0.3488, 0.2078, 0.8286], ["O", 0.2421, 0.1788, 0.7157], ["Al", 0.944, 0.8253, 0.8875], ["O", 0.6445, 0.5909, 0.8765], ["O", 0.7858, 0.7668, 0.8984], ["O", 0.7532, 0.5349, 0.9562], ["O", 0.1119, 0.6226, 0.4409], ["O", 0.7931, 0.0623, 0.9559], ["Y", 0.0164, 0.3181, 0.8251], ["Al", 0.5793, 0.4622, 0.8484], ["Y", 0.9071, 0.7852, 0.5169], ["O", 0.8903, 0.91, 0.6611], ["Al", 0.9928, 0.8464, 0.7853], ["O", 0.7771, 0.6043, 0.7424], ["O", 0.571, 0.5234, 0.703], ["O", 0.9341, 0.4522, 0.4554], ["O", 0.3131, 0.4622, 0.6196], ["Al", 0.1413, 0.8737, 0.6036], ["O", 0.2237, 0.5311, 0.9468], ["O", 0.1771, 0.5058, 0.8192], ["O", 0.0288, 0.1866, 0.9612], ["O", 0.5256, 0.2107, 0.9568], ["O", 0.4212, 0.4959, 0.846], ["O", 0.0876, 0.3604, 0.6641], ["Y", 0.9262, 0.435, 0.5206], ["Al", 0.3712, 0.6639, 0.508], ["Y", 0.6438, 0.2824, 0.5447], ["O", 0.8924, 0.1522, 0.8831], ["O", 0.9001, 0.1608, 0.7975], ["O", 0.0648, 0.453, 0.5887], ["O", 0.7738, 0.4247, 0.5665], ["O", 0.5819, 0.9, 0.6983], ["O", 0.6991, 0.058, 0.8395], ["O", 0.2546, 0.3265, 0.5587], ["Al", 0.9016, 0.2054, 0.7437], ["O", 0.3497, 0.9274, 0.721], ["Al", 0.1693, 0.2293, 0.5271], ["O", 0.4133, 0.2984, 0.7848], ["Y", 0.3307, 0.538, 0.7791], ["Y", 0.2417, 0.9686, 0.5043], ["Al", 0.2416, 0.0786, 0.6703], ["Y", 0.3962, 0.5826, 0.667], ["Al", 0.0795, 0.5902, 0.9253], ["O", 0.6961, 0.1004, 0.6545], ["O", 0.0162, 0.6767, 0.9648], ["O", 0.4256, 0.9859, 0.478], ["Al", 0.3574, 0.4481, 0.5647], ["O", 0.4707, 0.5766, 0.4762], ["O", 0.8812, 0.3649, 0.9882], ["O", 0.7164, 0.3529, 0.6585], ["O", 0.2909, 0.4056, 0.7234], ["Al", 0.1256, 0.5978, 0.5706], ["O", 0.5448, 0.9223, 0.6055], ["O", 0.0438, 0.6968, 0.8812], ["O", 0.3673, 0.3741, 0.4488], ["O", 0.2269, 0.1913, 0.4759], ["Al", 0.1854, 0.356, 0.6167], ["O", 0.9245, 0.1736, 0.6193]]}, "structure_after_r2scan": {"lattice_angstrom": [[10.88, 0.0, 0.0], [0.0, 10.88, 0.0], [0.0, 0.0, 31.466]], "sites_fractional": [["Si", 0.9704, 0.9655, 0.4354], ["Si", 0.2705, 0.2642, 0.4315], ["Si", 0.0145, 0.5182, 0.42], ["Si", 0.2177, 0.7206, 0.4291], ["Si", 0.5056, 0.026, 0.437], ["Si", 0.7166, 0.2335, 0.4394], ["Si", 0.4562, 0.4878, 0.4338], ["Si", 0.7602, 0.7466, 0.4322], ["Si", 0.1286, 0.3681, 0.3869], ["Si", 0.3789, 0.1277, 0.388], ["Si", 0.1209, 0.8779, 0.3901], ["Si", 0.3638, 0.6218, 0.386], ["Si", 0.6183, 0.3808, 0.3951], ["Si", 0.8663, 0.1245, 0.3965], ["Si", 0.6144, 0.872, 0.3958], ["Si", 0.8704, 0.6286, 0.3828], ["Si", 0.9944, 0.2429, 0.3479], ["Si", 0.2503, 0.0014, 0.3466], ["Si", 0.0007, 0.7539, 0.3438], ["Si", 0.2464, 0.4946, 0.343], ["Si", 0.5029, 0.2555, 0.3463], ["Si", 0.7458, 0.9959, 0.3495], ["Si", 0.4982, 0.7505, 0.3473], ["Si", 0.7435, 0.4952, 0.346], ["Si", 0.125, 0.125, 0.3025], ["Si", 0.375, 0.375, 0.3025], ["Si", 0.125, 0.625, 0.3025], ["Si", 0.375, 0.875, 0.3025], ["Si", 0.625, 0.125, 0.3025], ["Si", 0.875, 0.375, 0.3025], ["Si", 0.625, 0.625, 0.3025], ["Si", 0.875, 0.875, 0.3025], ["Si", 0.0, 0.0, 0.2593], ["Si", 0.25, 0.25, 0.2593], ["Si", 0.0, 0.5, 0.2593], ["Si", 0.25, 0.75, 0.2593], ["Si", 0.5, 0.0, 0.2593], ["Si", 0.75, 0.25, 0.2593], ["Si", 0.5, 0.5, 0.2593], ["Si", 0.75, 0.75, 0.2593], ["Si", 0.125, 0.375, 0.2161], ["Si", 0.375, 0.125, 0.2161], ["Si", 0.125, 0.875, 0.2161], ["Si", 0.375, 0.625, 0.2161], ["Si", 0.625, 0.375, 0.2161], ["Si", 0.875, 0.125, 0.2161], ["Si", 0.625, 0.875, 0.2161], ["Si", 0.875, 0.625, 0.2161], ["Si", 0.0, 0.25, 0.1729], ["Si", 0.25, 0.0, 0.1729], ["Si", 0.0, 0.75, 0.1729], ["Si", 0.25, 0.5, 0.1729], ["Si", 0.5, 0.25, 0.1729], ["Si", 0.75, 0.0, 0.1729], ["Si", 0.5, 0.75, 0.1729], ["Si", 0.75, 0.5, 0.1729], ["Si", 0.125, 0.125, 0.1297], ["Si", 0.375, 0.375, 0.1297], ["Si", 0.125, 0.625, 0.1297], ["Si", 0.375, 0.875, 0.1297], ["Si", 0.625, 0.125, 0.1297], ["Si", 0.875, 0.375, 0.1297], ["Si", 0.625, 0.625, 0.1297], ["Si", 0.875, 0.875, 0.1297], ["Si", 0.0104, 0.9945, 0.0862], ["Si", 0.2491, 0.2494, 0.0857], ["Si", 0.0063, 0.496, 0.0869], ["Si", 0.2518, 0.7491, 0.0834], ["Si", 0.5037, 0.0012, 0.0864], ["Si", 0.7475, 0.2488, 0.0867], ["Si", 0.5014, 0.5007, 0.0847], ["Si", 0.7474, 0.7506, 0.0865], ["Si", 0.1301, 0.3758, 0.0399], ["Si", 0.3786, 0.126, 0.0438], ["Si", 0.1347, 0.8783, 0.0369], ["Si", 0.3811, 0.6262, 0.0387], ["Si", 0.6285, 0.376, 0.0409], ["Si", 0.8819, 0.1237, 0.048], ["Si", 0.6291, 0.8814, 0.0413], ["Si", 0.8764, 0.6204, 0.0475], ["Si", 0.9832, 0.2592, 0.0025], ["Si", 0.2948, 0.9829, 0.995], ["Si", 0.9791, 0.7587, 0.0042], ["Si", 0.2731, 0.4827, 0.9951], ["Si", 0.4772, 0.2737, 0.0006], ["Si", 0.7885, 0.9824, 0.0024], ["Si", 0.4967, 0.7692, 0.9973], ["Si", 0.7857, 0.4753, 0.0016], ["Al", 0.6675, 0.5022, 0.6564], ["O", 0.9904, 0.8898, 0.5734], ["O", 0.5327, 0.6531, 0.773], ["O", 0.1032, 0.7065, 0.6096], ["O", 0.3846, 0.7652, 0.6381], ["O", 0.5445, 0.8162, 0.8503], ["O", 0.5606, 0.9024, 0.7784], ["O", 0.1932, 0.2495, 0.8314], ["Al", 0.4159, 0.8188, 0.5853], ["O", 0.7631, 0.7287, 0.8073], ["Al", 0.6276, 0.5368, 0.7521], ["Y", 0.2652, 0.41, 0.8804], ["O", 0.3835, 0.0425, 0.653], ["Y", 0.7061, 0.8002, 0.7399], ["O", 0.7316, 0.0835, 0.5613], ["Al", 0.8535, 0.0649, 0.6545], ["O", 0.9106, 0.4913, 0.8205], ["O", 0.3664, 0.2335, 0.8837], ["O", 0.2678, 0.5759, 0.542], ["O", 0.8853, 0.881, 0.7445], ["O", 0.0185, 0.3067, 0.7476], ["O", 0.5268, 0.0372, 0.8987], ["Y", 0.6129, 0.2232, 0.7931], ["Y", 0.943, 0.0852, 0.5539], ["O", 0.3752, 0.3753, 0.9819], ["Al", 0.4104, 0.193, 0.6311], ["O", 0.6226, 0.3067, 0.8615], ["Y", 0.6294, 0.5948, 0.5554], ["O", 0.2482, 0.2085, 0.6289], ["O", 0.0038, 0.6235, 0.5309], ["Al", 0.472, 0.7779, 0.8006], ["O", 0.7772, 0.7294, 0.5673], ["Al", 0.6232, 0.0513, 0.6008], ["O", 0.3891, 0.8684, 0.984], ["O", 0.8179, 0.5629, 0.647], ["O", 0.272, 0.7621, 0.4768], ["O", 0.1099, 0.8732, 0.7433], ["O", 0.8652, 0.8564, 0.4453], ["O", 0.9431, 0.0915, 0.7028], ["O", 0.752, 0.2911, 0.4858], ["Al", 0.6361, 0.223, 0.6864], ["O", 0.7384, 0.2282, 0.733], ["O", 0.9964, 0.9346, 0.9182], ["O", 0.2896, 0.0595, 0.9506], ["O", 0.9393, 0.9095, 0.8337], ["O", 0.519, 0.1754, 0.5918], ["O", 0.3158, 0.7664, 0.7942], ["O", 0.8716, 0.8598, 0.9921], ["Al", 0.9428, 0.0762, 0.9306], ["O", 0.6107, 0.1282, 0.4527], ["Al", 0.8598, 0.6093, 0.788], ["Al", 0.3819, 0.2534, 0.726], ["O", 0.5679, 0.7178, 0.9556], ["O", 0.5019, 0.4245, 0.5475], ["O", 0.6292, 0.4318, 0.7931], ["Al", 0.8582, 0.0539, 0.8368], ["O", 0.4735, 0.274, 0.6753], ["O", 0.4435, 0.0763, 0.8181], ["Al", 0.5469, 0.9828, 0.8464], ["O", 0.1277, 0.954, 0.6545], ["Y", 0.6782, 0.1699, 0.9072], ["Al", 0.6828, 0.7304, 0.8537], ["Al", 0.0459, 0.578, 0.8389], ["O", 0.065, 0.4673, 0.887], ["O", 0.005, 0.6851, 0.7938], ["Y", 0.8936, 0.732, 0.6201], ["Al", 0.1436, 0.3156, 0.7113], ["Al", 0.6863, 0.6482, 0.9282], ["O", 0.1547, 0.0828, 0.5493], ["O", 0.2849, 0.6515, 0.7205], ["O", 0.5661, 0.5719, 0.6208], ["O", 0.5174, 0.137, 0.7326], ["O", 0.0207, 0.9711, 0.4851], ["Al", 0.454, 0.8963, 0.661], ["Al", 0.9989, 0.9322, 0.7025], ["Y", 0.8958, 0.3751, 0.6275], ["Al", 0.2605, 0.7981, 0.742], ["O", 0.7456, 0.6851, 0.4794], ["O", 0.2694, 0.8729, 0.5687], ["Al", 0.4924, 0.9791, 0.7357], ["O", 0.0051, 0.2592, 0.5265], ["O", 0.4693, 0.7247, 0.5448], ["Al", 0.4093, 0.1257, 0.9224], ["Al", 0.3456, 0.2009, 0.8274], ["O", 0.2341, 0.1707, 0.7127], ["Al", 0.9429, 0.8211, 0.8867], ["O", 0.6401, 0.5862, 0.8759], ["O", 0.7843, 0.7612, 0.897], ["O", 0.7498, 0.5311, 0.9558], ["O", 0.1103, 0.6206, 0.4414], ["O", 0.7882, 0.0574, 0.9559], ["Y", 0.016, 0.3151, 0.8214], ["Al", 0.5762, 0.4568, 0.8474], ["Y", 0.8991, 0.7816, 0.5157], ["O", 0.885, 0.9013, 0.6602], ["Al", 0.9923, 0.842, 0.7841], ["O", 0.7744, 0.5991, 0.741], ["O", 0.5665, 0.5166, 0.7018], ["O", 0.935, 0.4465, 0.4541], ["O", 0.3065, 0.459, 0.6177], ["Al", 0.1341, 0.8685, 0.6013], ["O", 0.2213, 0.5259, 0.9469], ["O", 0.1721, 0.4981, 0.8171], ["O", 0.0233, 0.1837, 0.9603], ["O", 0.5218, 0.2063, 0.9559], ["O", 0.4173, 0.4872, 0.8447], ["O", 0.0811, 0.3538, 0.6618], ["Y", 0.9168, 0.4312, 0.5186], ["Al", 0.3674, 0.6623, 0.5072], ["Y", 0.6369, 0.2739, 0.543], ["O", 0.8844, 0.1447, 0.8827], ["O", 0.8973, 0.1556, 0.7963], ["O", 0.0576, 0.4509, 0.5874], ["O", 0.7663, 0.4167, 0.5656], ["O", 0.5816, 0.8961, 0.696], ["O", 0.6946, 0.0534, 0.8377], ["O", 0.246, 0.3255, 0.5564], ["Al", 0.8964, 0.1977, 0.7421], ["O", 0.3578, 0.9071, 0.7174], ["Al", 0.1621, 0.2264, 0.5253], ["O", 0.4084, 0.2902, 0.7828], ["Y", 0.328, 0.5259, 0.7775], ["Y", 0.2375, 0.9671, 0.5023], ["Al", 0.2283, 0.0796, 0.6651], ["Y", 0.3905, 0.5757, 0.6658], ["Al", 0.08, 0.5887, 0.9247], ["O", 0.6911, 0.0939, 0.653], ["O", 0.0132, 0.6761, 0.9631], ["O", 0.4219, 0.9882, 0.4773], ["Al", 0.3512, 0.4444, 0.5628], ["O", 0.4686, 0.5741, 0.4763], ["O", 0.8804, 0.3635, 0.9882], ["O", 0.7104, 0.3448, 0.6575], ["O", 0.2852, 0.3956, 0.7218], ["Al", 0.1191, 0.5942, 0.5685], ["O", 0.5339, 0.917, 0.6063], ["O", 0.0437, 0.6935, 0.8799], ["O", 0.3653, 0.3727, 0.4485], ["O", 0.2202, 0.191, 0.4741], ["Al", 0.178, 0.3543, 0.6142], ["O", 0.9193, 0.1655, 0.6178]]}, "definitions": "The barrier for holes is the channel's valence edge less the insulator's, and that for electrons is the insulator's conduction edge less the channel's. By our own rule, the glass's valence edge passes over one filled level for every 20 anions, which in oxides usually puts it 0.2 to 0.7 eV under the highest, and with nitrogen can put it further. Its conduction edge passes over up to as many empty levels that are spread over fewer than ten atoms.", "run_times": ["r²SCAN and HSE06 on the channel's crystal in our DFT code (8 atoms): 26 s on 16 vCPUs (Intel Xeon).", "melt, quench and vibrations of the glass with PET-MAD, 6 runs (115 atoms): 1,015 to 2,264 s each on 4 vCPUs (AMD EPYC, Intel Xeon).", "r²SCAN relaxation of the glass in our DFT code, 6 runs (115 atoms): 102 to 998 s each on 16 vCPUs (AMD EPYC, Intel Xeon).", "levels of the glass in our DFT code, once with HSE06 and twice with dielectric-dependent PBE0, 6 runs (115 atoms): 194 to 282 s each on 16 vCPUs (AMD EPYC, Intel Xeon).", "melt and quench of the insulator on the channel with PET-MAD, 10 runs (229 atoms): 695 to 1,360 s each on 16 vCPUs (AMD EPYC, Intel Xeon).", "r²SCAN relaxation of the stack in our DFT code, 10 runs (229 atoms): 89 to 233 s each on 16 vCPUs (AMD EPYC, Intel Xeon)."]}